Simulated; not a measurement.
{"formula": "K2CrRh2S6", "space_group": "C2/m", "property": "band gap", "method": {"name": "HSE06, without phonons or spin–orbit coupling", "program": "dft", "known_error": "In our tests HSE06 and r²SCAN disagreed on which magnets are half-metals, as on Co₂MnSi and Co₂FeSi, and we have no test of one spin's gap against measurement."}, "notes": ["HSE06 exaggerates a metal's splitting of the spins, and can make a half-metal of one that really has no such gap, or no moments.", "The calculation keeps the crystal's symmetry, so it could miss a gap that needs orbitals or charges to order, or atoms to pair.", "Spin–orbit coupling, which is left out, can open a gap in a partly filled 4d or 5d shell.", "The remaining notes are on the crystal's structure and ground state.", "Without a U, r²SCAN can turn an insulating sulfide or selenide with moments into a metal, as r²SCAN did GaV₄S₈ in our tests, though most such metals had no gap in HSE06 either.", "r²SCAN can give a metal moments that are too large, or that the real one lacks, and can choose the wrong order."], "structure": {"cell": {"a": 6.081, "b": 10.745, "c": 7.549, "beta": 105.95}, "sites": [["K", "4g", 0, 0.1652, 0], ["Cr", "2c", 0, 0, 0.5], ["Rh", "4h", 0, 0.335, 0.5], ["S", "4i", 0.284, 0, 0.3256], ["S", "8j", 0.2242, 0.1688, 0.6714]], "relaxed_in": "r²SCAN", "starting_structure": "a calculated one from the Alexandria database"}, "values": {"band_gap_eV": 0.0, "gap_of_one_spin_eV": 2.76}, "ground_state": {"method": "r²SCAN", "program": "dft", "energy_above_hull_meV_per_atom": 35, "band_gap_eV": 0.0, "magnetic_order": "ferromagnetic"}, "notes_on_the_results": {"notes": ["It is a half-metal in HSE06: the minority spin has a gap of 2.76 eV, with the Fermi level about 0.2 eV above the gap's lower edge.", "In r²SCAN it isn't a half-metal.", "The remaining notes are on the crystal's structure and ground state.", "The ground state's Fermi level lies about 0.3 eV below a gap of about 1.5 eV, with 1 hole between them for every 11 atoms."]}, "run_times": {"this_property": ["HSE06 single point with band energies, 2 runs (11 atoms, 80 k-points, bands at 11 k-points, spin-polarised): 72 s to 3.3 min each on 16 vCPUs (Intel Xeon).", "PBEsol+U single point, 6 runs (11 atoms, 12 k-points, spin-polarised): 5 to 13 s each on 4 vCPUs (Intel Xeon), summing to 55 s.", "PBEsol+U search for the lowest filling of the orbitals (11 atoms, 12 k-points, spin-polarised, light settings): 10 s on 4 vCPUs (Intel Xeon).", "Together these used 77 vCPU-minutes."]}}